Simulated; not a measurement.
{"formula": "C16H14N2O5", "space_group": "P-1", "property": "band gap", "method": {"name": "HSE06, without phonons or spin–orbit coupling, but for the values that name the coupling", "program": "dft", "known_error": ""}, "notes": ["Coordinates of k are in the reciprocal axes of the conventional cell."], "caution": "The crystal's structure or ground state is in some doubt; see the notes after the results.", "structure": {"cell": {"a": 6.76, "b": 7.514, "c": 15.144, "alpha": 83.15, "beta": 73.43, "gamma": 67.78}, "sites": [["C", "2i", 0.0562, 0.4313, 0.3634], ["C", "2i", 0.1409, 0.2243, 0.3376], ["C", "2i", 0.1546, 0.1693, 0.2516], ["C", "2i", 0.2233, 0.1219, 0.8992], ["C", "2i", 0.2408, 0.0744, 0.8113], ["C", "2i", 0.2123, 0.079, 0.4018], ["C", "2i", 0.2278, 0.038, 0.0637], ["C", "2i", 0.2355, 0.9745, 0.2273], ["C", "2i", 0.2594, 0.9845, 0.9717], ["C", "2i", 0.2598, 0.916, 0.1367], ["C", "2i", 0.3051, 0.8831, 0.7912], ["C", "2i", 0.2965, 0.8825, 0.3803], ["C", "2i", 0.3038, 0.834, 0.2937], ["C", "2i", 0.3171, 0.7916, 0.9469], ["C", "2i", 0.343, 0.7404, 0.8591], ["C", "2i", 0.379, 0.735, 0.4498], ["H", "2i", 0.177, 0.4635, 0.3872], ["H", "2i", 0.0995, 0.2811, 0.2025], ["H", "2i", 0.0943, 0.5323, 0.5799], ["H", "2i", 0.02, 0.5244, 0.3045], ["H", "2i", 0.2104, 0.1841, 0.7587], ["H", "2i", 0.1786, 0.1897, 0.0749], ["H", "2i", 0.2451, 0.0321, 0.5264], ["H", "2i", 0.2506, 0.7472, 0.5144], ["H", "2i", 0.3147, 0.7618, 0.1277], ["H", "2i", 0.3684, 0.6827, 0.2764], ["H", "2i", 0.3402, 0.6798, 0.9992], ["H", "2i", 0.3873, 0.5921, 0.8425], ["H", "2i", 0.4358, 0.5903, 0.4238], ["H", "2i", 0.5172, 0.7526, 0.4672], ["O", "2i", -0.0517, 0.56, 0.1349], ["O", "2i", 0.2516, 0.3746, 0.9622], ["O", "2i", 0.1985, 0.1387, 0.4842], ["O", "2i", 0.2839, 0.9671, 0.643], ["O", "2i", 0.3901, 0.6633, 0.6804], ["N", "2i", 0.1703, 0.3256, 0.9107], ["N", "2i", 0.3288, 0.8338, 0.6991]], "relaxed_in": "r²SCAN+rVV10", "starting_structure": "a measured one from the Crystallography Open Database"}, "values": {"band_gap_eV": 1.67, "gap_type": "indirect", "valence_top_at": "zone-boundary point k = (0.5, 0.5, 0)", "conduction_bottom_at": "zone-boundary point k = (0.5, 0, 0.5)", "least_direct_gap_eV": 1.71, "least_direct_gap_at": "zone-boundary point k = (0.5, 0, 0)", "band_gap_with_spin_orbit_eV": 1.67}, "ground_state": {"method": "r²SCAN+rVV10", "program": "dft", "energy_above_hull_meV_per_atom": 377, "band_gap_eV": 1.13, "magnetic_order": "none"}, "notes_on_the_results": {"notes": ["Spin–orbit coupling doesn't change the gap in r²SCAN on this structure, and so is taken not to change HSE06's.", "The remaining notes are on the crystal's structure and ground state.", "The crystal's relaxation moved far from the starting structure.", "Its volume ends 7% smaller than in the measured structure from which it began. The calculation leaves out thermal and zero-point expansion."]}, "run_times": {"this_property": ["HSE06 single point with band energies (74 atoms, 18 k-points, bands at 8 k-points): 53 s on 32 vCPUs (Intel Xeon).", "r²SCAN single point, 2 runs (74 atoms): 21 s (18 k-points) and 37 s (60 k-points) on 16 vCPUs (Intel Xeon).", "r²SCAN single point with band energies, 3 runs (74 atoms, 18 k-points): from 19 s (bands at 15 k-points) to 65 s (bands at 71 k-points) on 16 vCPUs (Intel Xeon), summing to 2.3 min.", "r²SCAN+SOC single point with band energies (74 atoms, 18 k-points, with a search for the band edges over many further k-points): 76 s on 16 vCPUs (Intel Xeon).", "Together these used 1.7 vCPU-hours.", "Of these, the runs added for a study of the band edges with spin–orbit coupling (methods run: r²SCAN, r²SCAN+SOC) used 72 vCPU-minutes.", "A calculation may also rest on runs that weren't added for it."]}}